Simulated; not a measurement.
{"formula": "LaEuI4", "space_group": "C2/c", "property": "electric field gradients and quadrupole couplings", "method": {"name": "r²SCAN+rVV10", "program": "dft", "known_error": "In our tests on 74 crystals, none a known magnet or with a U, 83 quadrupole couplings lay typically 10% from the measured ones, but small ones can be far off, and in four salts with nearly degenerate d orbitals Fe's Mössbauer splittings were mostly 1.6 to 3 times too large."}, "notes": ["The gradients are for atoms at rest. Vzz is the tensor's principal value of largest size. A coupling is the size of eQVzz/h, for the isotope's tabulated quadrupole moment Q (Stone, IAEA, INDC(NDS)-0833, 2021). A site's number counts its element's sites in the structure's order.", "Spin–orbit coupling is left out, which can move the gradients at and beside Eu and I. In our tests it moved some heavy elements' by next to nothing, and Bi's in Bi₂Se₃ by over half.", "We haven't compared a gradient at Eu with measurement, so the known error doesn't cover it.", "The gradients are those of the magnetic state, whose order, uneven filling of the orbitals or slight distortion can give a site a gradient or an asymmetry that the structure's symmetry forbids. Where it makes a site's atoms differ, the largest is given. An NQR line leaves out the hyperfine field of that order, which would split it.", "The remaining notes are on the crystal's structure and ground state.", "r²SCAN can make the volume of a compound of divalent Eu 5% too small.", "r²SCAN puts europium's filled 4f states too high, so the real gap may be much wider than r²SCAN's. The ground state leaves out spin–orbit coupling, which may narrow or close its gap.", "r²SCAN+rVV10 can choose the wrong magnetic order, or give one to a crystal that really has none."], "structure": {"cell": {"a": 10.196, "b": 14.754, "c": 7.452, "beta": 125.15}, "sites": [["La", "4e", 0, 0.0003, 0.25], ["Eu", "4e", 0, 0.6348, 0.25], ["I", "8f", 0.1248, 0.1803, 0.0926], ["I", "8f", 0.1912, 0.4377, 0.2597]], "relaxed_in": "r²SCAN+rVV10", "starting_structure": "a measured one from the Crystallography Open Database"}, "values": {"sites": {"La": {"Vzz_1e21_V_per_m2": -8.45, "asymmetry": 0.54, "isotope": "139La", "quadrupole_coupling_size_MHz": 42.1, "highest_NQR_line_MHz": 8.74}, "Eu": {"Vzz_1e21_V_per_m2": -3.96, "asymmetry": 0.51, "isotope": "151Eu", "quadrupole_coupling_size_MHz": 86.6, "highest_NQR_line_MHz": 24.8}, "I1": {"Vzz_1e21_V_per_m2": 6.54, "asymmetry": 0.51, "Vzz_axis": "at 82° to its shortest bond (to Eu)", "isotope": "127I", "quadrupole_coupling_size_MHz": 109, "highest_NQR_line_MHz": 31.2}, "I2": {"Vzz_1e21_V_per_m2": -11.5, "asymmetry": 0.69, "Vzz_axis": "at 86° to its shortest bond (to Eu)", "isotope": "127I", "quadrupole_coupling_size_MHz": 191, "highest_NQR_line_MHz": 53.1}}}, "ground_state": {"method": "r²SCAN+rVV10", "program": "dft", "energy_above_hull_meV_per_atom": 0, "magnetic_order": "antiferromagnetic"}, "notes_on_the_results": {"notes": ["By Löwdin's projections, I1's p orbital along the axis of Vzz holds 1.72 electrons, and the two across it 1.79 each on average; I2's p orbital along the axis of Vzz holds 1.82 electrons, and the two across it 1.72 each on average. These counts move charge from anions to cations, so they compare only between sites with like neighbours, and to about 0.03 electron. In our tests an imbalance of under 0.2 electron followed the gradient poorly."]}, "run_times": {"this_property": ["r²SCAN+rVV10 single point with electric field gradients (24 atoms, 60 k-points, spin-polarised): 6.3 min on 16 vCPUs (AMD EPYC).", "r²SCAN+rVV10 single point (24 atoms, 60 k-points, spin-polarised): 4.8 min on 16 vCPUs (AMD EPYC).", "Together these used 3.0 vCPU-hours."]}}